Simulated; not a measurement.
{"subject": "Segregation of Cl in place of Al to the (101)[010] symmetric tilt boundary of CuAl2 (θ phase)", "series": ["Guests in place of Al at the (101)[010] symmetric tilt boundary of CuAl2 (θ phase), in which the guest changes", "Cl in place of Al at the grain boundaries of CuAl2 (θ phase), in which the boundary changes"], "method": "Plane-wave PAW r²SCAN, at a cutoff of 450 eV, with no spin–orbit coupling, zero-point energy or entropy. The periodic cell has 168 sites and one guest for every 0.92 nm² of the boundary, 9.8 Å from its images. Its size is fixed, and its second boundary, whose atoms are held, is 13.3 Å away. The learned potential PET-MAD proposed forms at the boundary from 42 starts. r²SCAN relaxed 5 of those forms, mostly the likeliest to be lowest. The perfect crystal, in a cell of 96 sites, was searched likewise. Throughout, the perfect crystal included, the guest replaces one Al atom. It may prefer another sort of site, which isn't compared here. A guest beside a vacancy wasn't tried, and a large one may lie lower there. Relaxations ran to 0.015 eV/Å, looser than the program's default, on 4 k-points with a Gaussian smearing of 0.25 eV. Each energy is a single point on 23 k-points, at a smearing of 0.15 eV, with a search for lower electronic states, extrapolated to no smearing. In those the program solves a few k-points and interpolates to the rest, which isn't its default, and the search's trials take a coarser mesh. The other cells' meshes are about as dense. The other methods are such single points on r²SCAN's lowest structures, scaled to their own volume of CuAl2: PBEsol (390 eV, lengths × 1.0011) and RPBE (390 eV, lengths × 1.0199). Neighbours are an element's atoms up to 1.25 times as far as its nearest. A Bader charge is left out where the program warned that the basins are ill-defined. A segregation energy is a form's energy less that of the guest's lowest form in the perfect crystal, so a negative one means that the boundary binds it. Whether the guest would dissolve or precipitate isn't tested.", "known_errors": "In our tests on 6 cases in conducting compounds, twice the area moved the lowest segregation energy by 0.03 eV on average (3% of the mean size, and at most 0.05 eV), and the change in the work of separation by 0.02 eV on average (2% of the mean size, and at most 0.03 eV). Harder searches on other potentials found a form over 0.05 eV lower, in the bulk or at the boundary, in 1 of 20 random cases, and on the faces in 1 of 20. The wider cells were of NiAl, RuAl and TiN, the searches were in those, ZrN and TaN, and neither had a silicide or an antisite.", "lab_check": "Too few measurements could be compared to pass or fail our segregation energies in conducting compounds. Against the only one, a loosely measured free energy in NiAl, r²SCAN bound the guest too strongly, by 438% of the measured size.", "clean_boundary": {"method": "r²SCAN", "crystal": "θ phase", "disorientation_deg": 77.37, "energy_J_m2": 0.232, "excess_volume_A": 0.16, "work_of_separation_J_m2": 2.21, "roomiest_hole_radius_A": 1.97, "roomiest_hole_radius_in_the_bulk_A": 1.85, "repeat_in_coincidence_cells": 1, "found_by": "A search of 2,770 trials on interatomic potentials, ranked by the learned PET-MAD, varied the grains' slide, the boundary's number of atoms and its repeat, at the crystal's composition. r²SCAN relaxed the lowest candidates, and this is the lowest of those that ended soundly, or the simplest that ties with it. Another form lies within 3% of its energy."}, "in_the_perfect_crystal": [{"form": "in place of Al", "r²SCAN": {"site_without_the_guest": {"neighbours": "4 Cu at a mean 2.56 Å and 11 Al at a mean 3.04 Å", "Voronoi_volume_A3": 15.6}, "guest_off_that_site_A": 1.29, "guest_to_neighbours_A": {"Al": [2.39, 2.39, 2.43, 2.99], "Cu": [2.83, 2.83, 3.42, 3.42, 3.48, 3.49]}, "guest_Voronoi_volume_A3": 18.1, "largest_move_of_the_host_A": 0.47}}], "at_the_boundary": [{"form": "in place of Al, on the plane (the roomiest site)", "such_places_per_nm2": 4.34, "r²SCAN": {"site_without_the_guest": {"neighbours": "4 Cu at a mean 2.61 Å and 13 Al at a mean 3.23 Å", "Voronoi_volume_A3": 17.3}, "guest_off_that_site_A": 1.12, "guest_to_neighbours_A": {"Al": [2.38, 2.38, 2.83], "Cu": [2.95, 3.01, 3.41, 3.5, 3.5]}, "guest_Voronoi_volume_A3": 19.5, "largest_move_of_the_host_A": 0.48, "guest_Bader_charge_e": -1.0, "segregation_energy_eV": -1.12}}, {"form": "off its site, 0.3 Å from the plane, with one Al site left empty 1.5 Å away", "such_places_per_nm2": 8.67, "r²SCAN": {"site_without_the_guest": {"neighbours": "4 Cu at a mean 2.58 Å and 11 Al at a mean 3.07 Å", "Voronoi_volume_A3": 16.3}, "guest_off_that_site_A": 1.51, "guest_to_neighbours_A": {"Al": [2.22, 2.39, 2.69], "Cu": [2.93, 3.32, 3.36, 3.43, 3.54, 3.57]}, "guest_Voronoi_volume_A3": 19.4, "largest_move_of_the_host_A": 0.52, "guest_Bader_charge_e": -1.05, "segregation_energy_eV": -0.52}}, {"form": "off its site, on the plane, with one Al site (the tightest) left empty 1.8 Å away", "such_places_per_nm2": 4.34, "r²SCAN": {"site_without_the_guest": {"neighbours": "4 Cu at a mean 2.48 Å and 9 Al at a mean 2.94 Å", "Voronoi_volume_A3": 14.5}, "guest_off_that_site_A": 1.82, "guest_to_neighbours_A": {"Al": [2.21, 2.41, 2.42], "Cu": [2.97, 3.27, 3.27, 3.3, 3.62, 3.63, 3.65]}, "guest_Voronoi_volume_A3": 18.5, "largest_move_of_the_host_A": 0.65, "guest_Bader_charge_e": -1.09, "segregation_energy_eV": -0.43}}, {"form": "in place of Al, 1.9 Å from the plane", "such_places_per_nm2": 8.67, "r²SCAN": {"site_without_the_guest": {"neighbours": "4 Cu at a mean 2.59 Å and 9 Al at a mean 2.98 Å", "Voronoi_volume_A3": 15.8}, "guest_off_that_site_A": 1.4, "guest_to_neighbours_A": {"Al": [2.35, 2.4, 2.75, 2.82], "Cu": [2.88, 3.05, 3.33, 3.39, 3.47]}, "guest_Voronoi_volume_A3": 18.9, "largest_move_of_the_host_A": 0.6, "segregation_energy_eV": -0.39}}, {"form": "in place of Al, 2.4 Å from the plane", "such_places_per_nm2": 8.67, "r²SCAN": {"site_without_the_guest": {"neighbours": "4 Cu at a mean 2.54 Å and 10 Al at a mean 3.04 Å", "Voronoi_volume_A3": 15.7}, "guest_off_that_site_A": 1.15, "guest_to_neighbours_A": {"Al": [2.33, 2.54], "Cu": [2.55, 2.76]}, "guest_Voronoi_volume_A3": 18.5, "largest_move_of_the_host_A": 0.58, "guest_Bader_charge_e": -0.95, "segregation_energy_eV": -0.38}}], "lowest_form": {"segregation_energy_eV": {"r²SCAN": -1.12, "PBEsol": -1.05, "RPBE": -1.04}, "agreement": "The methods agree on the sign. In r²SCAN, PBEsol and RPBE the boundary binds the guest. They span 0.08 eV, or 7% of the largest."}, "cohesion": {"method": "The cell is parted at the weakest cut that was found for the clean boundary (others may be as weak) by 13 Å of vacuum, with a dipole correction, and relaxed. The change in the work of separation is the guest's energy on the faces less that in its lowest form at the boundary (Rice and Wang's measure), so a positive one strengthens it and a negative one embrittles it. This is ideal brittle parting, with no plasticity, and it matters only as far as the guest gathers there. r²SCAN relaxed 3 of the potential's forms on the faces.", "lab_check": "Too few measurements could be compared to pass or fail our changes to cohesion in conducting compounds. r²SCAN had the right sign for 0 of 2 guests that mechanical tests find to strengthen NiAl's boundaries, or for 2 of 2 with the guest left where the cut finds it. No other compound was checked.", "with_the_guest_in_its_lowest_form_on_or_just_under_either_face": {"form": "1.4 Å beyond the outermost plane of a face that ends in Al and Cu, with one Al site left empty 2.5 Å away", "r²SCAN": {"site_without_the_guest": {"neighbours": "3 Cu at a mean 2.50 Å and 6 Al at a mean 3.11 Å"}, "guest_off_that_site_A": 2.54, "guest_to_neighbours_A": {"Cu": [2.26], "Al": [2.28]}, "largest_move_of_the_host_A": 0.98, "guest_Bader_charge_e": -0.76, "change_in_work_function_eV": 0.03, "segregation_energy_eV": -2.76}, "change_in_work_of_separation_eV_per_guest": {"r²SCAN": -1.63, "PBEsol": -1.62, "RPBE": -1.72}, "at_this_coverage": {"r²SCAN": {"J_m2": -0.28, "percent_of_the_clean_work": -12.8}}, "agreement": "The methods agree on the sign. In r²SCAN, PBEsol and RPBE it lowers the work of separation of the boundary. They span 0.10 eV, or 6% of the largest."}, "with_the_guest_left_where_that_cut_finds_it": {"form": "1.8 Å beyond the outermost plane of a face that ends in Al and Cu, with one Al site left empty on the other face", "r²SCAN": {"site_without_the_guest": {"neighbours": "3 Cu at a mean 2.53 Å and 7 Al at a mean 3.00 Å"}, "guest_to_neighbours_A": {"Al": [2.19], "Cu": [2.49]}, "largest_move_of_the_host_A": 0.69, "guest_Bader_charge_e": -0.79, "change_in_work_function_eV": 0.1, "segregation_energy_eV": -2.35}, "change_in_work_of_separation_eV_per_guest": {"r²SCAN": -1.23, "PBEsol": -1.09, "RPBE": -1.31}, "at_this_coverage": {"r²SCAN": {"J_m2": -0.21, "percent_of_the_clean_work": -9.7}}, "agreement": "The methods agree on the sign. In r²SCAN, PBEsol and RPBE it lowers the work of this parting, which isn't the easiest. They span 0.22 eV, or 17% of the largest."}}, "structure": {"about": "The lowest form at the boundary, relaxed in r²SCAN, in Å, from the guest outwards. The boundary is normal to z.", "cell": [[9.002, -3.842, 0.0], [6.001, 7.685, 0.0], [0.0, 0.0, 26.559]], "atoms": "Cl 0.00 0.00 0.00; Al 1.40 0.96 1.67; Al 1.40 0.96 -1.67; Al -1.09 2.61 0.00; Cu -2.83 0.83 0.00; Cu 0.28 -2.99 0.00; Al 2.45 -1.77 0.00; Cu 3.29 0.89 0.00; Al -1.87 1.63 2.39; Al -1.86 1.63 -2.39; Al 1.20 -2.22 2.38; Al 1.20 -2.22 -2.39; Cu -2.77 -0.67 -2.02; Cu -2.77 -0.67 2.03; Al -0.72 -0.74 3.52; Al -0.72 -0.73 -3.53; Cu 0.26 3.18 1.95; Cu 0.26 3.18 -1.95; Al 2.17 3.13 0.00; Al -1.74 -3.03 1.62; Al -1.76 -3.04 -1.62; Cu 3.29 -0.67 1.97; Cu 3.29 -0.67 -1.97; Al -3.55 -1.69 0.00; Cu 0.24 1.62 3.80; Cu 0.24 1.62 -3.81; Cu 0.29 4.77 0.00; Al 2.28 0.11 4.21; Al 2.29 0.12 -4.21; Cu 0.29 -4.50 -1.98; Cu 0.29 -4.51 1.98; Al 2.22 -4.57 0.04; Al 4.18 1.65 2.38; Al 4.19 1.65 -2.39; Al -4.76 0.79 -1.67; Al -4.77 0.77 1.67; Al 5.18 -0.70 0.01; Cu -2.76 -2.23 3.84; Cu -2.76 -2.23 -3.85; Al 2.28 3.15 3.51; Al 2.28 3.14 -3.52; Al -1.75 4.72 1.64; Al -1.74 4.74 -1.64; Cu 3.25 -2.21 3.86; Cu 3.26 -2.21 -3.86; Al -3.72 0.12 -4.24; Al -3.72 0.12 4.24; Al -0.72 -3.72 4.21; Al -0.72 -3.72 -4.22; Cu 0.23 0.13 5.71; Cu 0.23 0.13 -5.72; Al 5.28 2.31 0.00; Al -0.71 3.97 4.18; Al -0.71 3.97 -4.19; Al -4.85 -2.19 2.36; Al -4.85 -2.19 -2.36; Al -1.79 1.63 5.38; Al -1.79 1.63 -5.38; Al 1.20 -2.22 5.38; Al 1.19 -2.22 -5.38; Al 2.28 -4.54 3.53; Al 2.29 -4.54 -3.54; Al 5.29 -0.71 3.52; Al 5.29 -0.71 -3.53; Al -1.81 -1.38 6.06; Al -1.81 -1.38 -6.07; Al 1.19 2.46 6.04; Al 1.19 2.46 -6.05; Al 4.20 1.62 5.40; Al 4.20 1.62 -5.40; Cu -2.77 -3.72 5.72; Cu -2.77 -3.72 -5.73; Cu -2.76 3.97 5.72; Cu -2.76 3.97 -5.73; Al 4.20 -1.37 -6.07; Al 4.20 -1.38 6.06; Cu 6.24 1.63 3.85; Cu 6.24 1.63 -3.85; Al -4.81 -2.23 5.39; Al -4.82 -2.23 -5.39; Al 2.28 0.12 7.24; Al 2.28 0.12 -7.25; Cu 0.24 -1.38 7.59; Cu 0.23 -1.38 -7.59; Al -0.73 0.96 7.91; Al -0.72 0.97 -7.92; Al 1.19 -5.21 6.06; Al 1.19 -5.21 -6.07; Cu -5.77 0.12 5.73; Cu -5.77 0.12 -5.74; Al -3.72 0.11 7.25; Al -3.72 0.12 -7.25; Al -0.73 -3.72 7.25; Al -0.73 -3.72 -7.26; Al -0.72 3.96 7.25; Al -0.72 3.96 -7.26; Cu -2.76 2.46 7.59; Cu -2.77 2.46 -7.59; Cu 3.23 2.46 7.59; Cu 3.23 2.46 -7.60; Al 2.28 -2.87 7.93; Al 2.28 -2.87 -7.93; Al -3.73 -2.88 7.93; Al -3.73 -2.88 -7.93; Al -1.81 -1.38 9.10; Al -1.82 -1.38 -9.11; Al 1.19 2.46 9.11; Al 1.18 2.46 -9.11; Al 5.27 0.97 7.92; Al 5.28 0.97 -7.93; Cu -5.77 -1.38 7.60; Cu -5.77 -1.39 -7.60; Al 1.19 -0.54 9.78; Al 1.19 -0.54 -9.79; Cu 0.23 -2.87 9.47; Cu 0.23 -2.88 -9.48; Cu -2.77 0.96 9.47; Cu -2.77 0.96 -9.47; Cu 3.23 0.96 9.47; Cu 3.23 0.96 -9.48; Al 4.19 -1.38 9.11; Al 4.19 -1.38 -9.11; Al -1.81 3.30 9.78; Al -1.81 3.30 -9.79; Al 1.18 -5.22 9.10; Al 1.18 -5.22 -9.11; Cu 0.22 4.81 9.47; Cu 0.22 4.81 -9.48; Al -4.80 -0.54 9.78; Al -4.81 -0.54 -9.79; Al -0.67 0.96 10.92; Al -0.67 0.97 -10.92; Al 4.19 3.30 9.79; Al 4.19 3.30 -9.79; Al 2.33 -2.88 10.91; Al 2.33 -2.88 -10.92; Cu -2.80 -0.57 11.32; Cu -2.80 -0.57 -11.33; Cu 3.20 -0.57 11.32; Cu 0.20 3.27 11.32; Cu 3.20 -0.57 -11.33; Cu 0.20 3.27 -11.33; Al -3.67 -2.88 10.91; Al -3.67 -2.88 -10.92; Al -0.71 -2.02 11.71; Al -0.71 -2.02 -11.72; Al 2.30 1.83 11.71; Al 2.30 1.83 -11.72; Cu 0.20 -4.41 11.32; Cu 0.20 -4.41 -11.33; Al 5.33 0.96 10.91; Al 5.33 0.96 -10.92; Al -3.71 1.83 11.71; Al -3.71 1.83 -11.72; Al 1.31 -0.52 13.28; Cu 0.27 1.73 13.28; Al -1.77 0.34 13.28; Al -6.71 -2.02 11.71; Al -6.71 -2.02 -11.72; Cu -2.73 -2.11 13.28; Al 1.24 -3.50 13.28; Al -1.69 3.32 13.28; Cu 3.27 -2.11 13.28; Al 4.24 0.34 13.28; Al 1.23 4.19 13.28; Al -1.69 -4.37 13.28; Al -4.69 -0.52 13.28; Cu 6.27 1.73 13.28"}, "run_times": ["relaxations with the learned potential PET-MAD, which propose the guest's sites, 3 runs (96 to 168 atoms): 136 to 367 s each on 16 vCPUs (AMD EPYC, Intel Xeon).", "r²SCAN relaxation, 27 runs (96 to 168 atoms): 84 to 479 s each on 8 vCPUs (AMD EPYC, Intel Xeon).", "r²SCAN single point, with a search for lower electronic states, in the DFT code, 2 runs (96 atoms): 319 to 375 s each on 8 vCPUs (AMD EPYC).", "PBEsol stresses of the perfect crystal, for its lattice, in the DFT code (6 atoms): 51 s on 16 vCPUs (AMD EPYC).", "PBEsol single point, with a search for lower electronic states, in the DFT code, 2 runs (96 atoms): 161 to 176 s each on 8 vCPUs (AMD EPYC).", "RPBE stresses of the perfect crystal, for its lattice, in the DFT code (6 atoms): 49 s on 16 vCPUs (AMD EPYC).", "RPBE single point, with a search for lower electronic states, in the DFT code, 2 runs (96 atoms): 208 to 210 s each on 8 vCPUs (AMD EPYC).", "r²SCAN single point, with a search for lower electronic states, in the DFT code, 7 runs (168 atoms): 26 to 42 s each on one H200.", "r²SCAN single point, with a search for lower electronic states, in the DFT code, 2 runs (168 atoms): 35 to 36 s each on one H100.", "PBEsol single point, with a search for lower electronic states, in the DFT code, 2 runs (168 atoms): 20 to 25 s each on one H200.", "PBEsol single point, with a search for lower electronic states, in the DFT code, 3 runs (168 atoms): 21 to 27 s each on one H100.", "RPBE single point, with a search for lower electronic states, in the DFT code, 3 runs (168 atoms): 19 to 31 s each on one H100.", "RPBE single point, with a search for lower electronic states, in the DFT code, 2 runs (168 atoms): 23 to 25 s each on one H200."]}